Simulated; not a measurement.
{"material": "amorphous SiO₂/largely crystalline HfO₂ with an oxide layer of 50% B and 50% Ce", "family": "dipole layers between amorphous silica and largely crystalline hafnia", "design": {"dopant": "B", "codopant": "Ce", "share": 50}, "added_cations_1e14_per_cm2": {"B": 3.63, "Ce": 3.63}, "method": "Learned potentials made this structure. NEP89 quenched the two films, and PET-MAD relaxed them, and then, with every mass set to 25 u, melted the middle of the stack at 5000 K, held it at 3200 K for 4.5 ps, cooled it to 1400 K in 9 ps and then to 100 K, and relaxed it. r²SCAN at 500 eV (PAW, Γ point, dipole correction) then relaxed it for up to 12 steps, towards 0.12 eV/Å. Atoms tagged 0 stayed where the potentials put them, and those tagged 2 moved as one body. The undoped stacks' and crystalline oxides' values were calculated beforehand in the DFT code, with the same PAW files. A threshold shift is the vacuum step of a blank, which is the same stack with a layer of HfO₂, less this stack's.", "check_against_measurements": "This method missed its check: for six elements, differences between mean shifts were 0.32 V off, where 0.25 was allowed and predicting no change gives 0.44. That supports a large change's direction, and not its size. The other quantities are unchecked. No measured shift was compared for B. No measured shift was compared for Ce.", "limits": "There is no silicon channel, gate metal or fixed charge, and the layer was put at the interface by hand. The potentials have no explicit long-range electrostatics. PET-MAD's energies favour large dipoles more than r²SCAN's do, so it probably exaggerates differences between layers. The slab's free faces can set its gap. The melt's height is fixed by an assumed volume for each oxide, which the added thickness mostly repeats.", "note": "This is one small glass. Its step scatters from glass to glass by 0.6 to 1.2 V, depending on the layer, so only the mean of many is a prediction. A state's shares are as the DFT code divides it among the atoms, and another division would give other shares.", "zero_of_the_shifts": "The blank only adds HfO₂ to HfO₂, which should shift nothing, yet its vacuum step lies 0.26 ± 0.05 V from that of the stack with no layer, for an unknown cause. So the zero of these shifts is unsure by about that much, and those from the blank were mostly more negative than the measured ones.", "threshold_shift_of_all_cells_V": {"mean": -0.518, "standard_error": 0.064, "cells": 124, "mean_from_the_stack_with_no_layer": -0.257}, "r2SCAN": {"vacuum_step_hafnia_less_silica_eV": -1.992, "slab_gap_eV": 1.378, "highest_filled_state_shares": {"O": 0.95, "Si": 0.0, "Hf": 0.05, "Ce": 0.0, "B": 0.0}, "lowest_empty_state_shares": {"O": 0.05, "Si": 0.0, "Hf": 0.0, "Ce": 0.95, "B": 0.0}, "threshold_shift_V": 0.097, "largest_force_left_eV_per_angstrom": 0.095, "dopants": {"B": {"effective_coordination_number": 2.97, "oxygen_bond_angstrom": 1.376, "share_of_its_oxygens_on_Si": 0.33, "share_of_its_oxygens_on_Hf": 0.67}, "Ce": {"effective_coordination_number": 5.3, "oxygen_bond_angstrom": 2.246, "share_of_its_oxygens_on_Si": 0.35, "share_of_its_oxygens_on_Hf": 0.82}}, "Si_O_Si_bridges": 43, "oxygens_on_one_Si": 11, "O_O_bonds": 0}, "structure_from_the_learned_potentials": {"cell_angstrom": [10.5, 10.5, 29.0], "elements": "O O O O Si Si O Si Si Si Si O O Si O O O O Si O O O Si O O O Si Si O Si Si Si Si O O O O Si O O O Si O Si O O O O Si O O O O O O Si Si O Si O O O O O Si O O O O Si O O Hf O O O O O O O O O O O O O O Hf O Hf O Hf O O Hf O O O O O Hf Hf O Hf O O O O O Hf O Hf Hf Hf O Hf O Hf O Hf O O O O O O Hf Hf Hf O Hf O O O Hf Hf Hf O O O O Hf Hf O O O Ce B O B O B O O Ce Ce O O O O Ce O O O B O", "tags": "1110011010111111010010010010010001010111011110111000001101001110101001011121111211222112221122121211212122222221122212121212111222121121211211121111111111111111111111", "positions_angstrom": [[1.407, 3.098, 10.317], [5.95, 4.291, 14.97], [10.356, 4.81, 13.534], [1.158, 9.436, 7.252], [10.282, 9.322, 8.059], [5.744, 4.528, 13.396], [7.801, 0.26, 18.269], [3.871, 9.848, 6.567], [1.785, 1.752, 11.084], [7.702, 5.45, 6.518], [3.801, 0.248, 9.449], [4.347, 6.732, 10.843], [1.092, 5.648, 11.054], [9.077, 8.321, 13.367], [4.135, 10.352, 13.194], [9.26, 5.055, 11.319], [6.388, 6.367, 6.319], [0.473, 0.934, 11.628], [8.786, 3.986, 8.911], [4.925, 8.612, 6.397], [10.269, 4.555, 8.997], [4.45, 1.598, 8.888], [5.206, 7.167, 7.08], [5.735, 8.499, 12.18], [5.641, 7.363, 8.645], [8.546, 9.056, 5.479], [4.725, 7.252, 12.324], [4.771, 2.083, 7.375], [7.656, 3.997, 5.784], [1.151, 4.614, 9.805], [1.164, 9.407, 5.641], [3.706, 4.853, 7.975], [9.131, 0.048, 5.882], [4.888, 4.874, 9.093], [3.899, 6.18, 7.039], [7.842, 3.497, 10.141], [9.299, 10.493, 7.511], [7.735, 4.685, 11.259], [5.321, 6.057, 13.211], [2.874, 2.148, 12.206], [9.624, 7.906, 7.598], [0.13, 9.856, 11.274], [3.427, 7.775, 13.091], [6.927, 0.966, 14.194], [4.818, 10.256, 10.6], [0.422, 7.996, 5.232], [2.378, 0.626, 10.09], [6.772, 5.861, 10.679], [5.47, 6.217, 9.794], [3.931, 3.467, 7.143], [6.352, 2.299, 7.243], [4.395, 0.877, 6.332], [0.125, 0.099, 5.175], [2.744, 9.601, 5.382], [6.569, 0.462, 12.682], [1.901, 8.259, 13.088], [9.46, 7.758, 5.962], [9.433, 9.657, 12.433], [7.792, 2.586, 6.589], [8.871, 6.288, 5.742], [9.855, 8.551, 14.787], [8.297, 1.863, 14.206], [1.141, 6.82, 13.281], [8.246, 1.367, 5.599], [5.311, 10.063, 12.137], [8.867, 2.793, 7.8], [0.378, 4.326, 15.87], [2.251, 5.004, 8.674], [7.91, 5.144, 8.124], [10.402, 5.834, 12.229], [3.472, 9.816, 8.155], [10.333, 9.521, 9.7], [1.631, 5.251, 14.595], [9.926, 7.583, 17.655], [1.452, 9.455, 23.822], [3.658, 2.016, 16.58], [1.98, 6.77, 15.937], [3.491, 5.921, 19.979], [2.359, 9.654, 16.63], [6.694, 5.956, 23.825], [7.029, 7.722, 18.876], [8.622, 2.533, 19.306], [1.766, 7.704, 22.005], [9.509, 9.459, 23.772], [9.506, 5.964, 23.78], [7.452, 10.198, 15.151], [0.748, 2.298, 19.37], [5.546, 0.707, 23.394], [4.296, 4.214, 21.812], [8.138, 5.96, 22.303], [5.157, 9.402, 19.469], [5.139, 7.31, 19.851], [4.296, 0.707, 21.807], [7.022, 4.209, 22.009], [8.268, 6.652, 17.67], [7.021, 0.708, 22.009], [0.496, 6.117, 20.319], [4.252, 5.967, 23.77], [6.254, 2.74, 19.552], [7.205, 8.2, 16.348], [5.55, 4.208, 23.397], [3.334, 9.478, 18.391], [7.02, 7.708, 22.012], [4.875, 4.142, 19.856], [1.769, 0.707, 22.005], [9.548, 0.708, 21.819], [9.508, 2.458, 23.774], [6.695, 9.458, 23.825], [1.767, 4.21, 22.0], [2.884, 9.456, 22.289], [4.253, 9.459, 23.762], [9.668, 0.783, 18.517], [0.805, 8.367, 16.373], [0.304, 0.706, 23.4], [9.548, 4.21, 21.82], [5.546, 7.708, 23.398], [9.886, 2.095, 16.665], [0.304, 4.207, 23.401], [6.137, 5.629, 20.141], [0.302, 7.705, 23.403], [2.522, 9.135, 20.248], [1.45, 5.953, 23.823], [10.299, 10.169, 16.844], [1.451, 2.46, 23.816], [4.578, 4.514, 17.911], [2.983, 4.483, 16.042], [5.247, 3.207, 16.448], [2.887, 5.958, 22.292], [8.136, 9.458, 22.301], [4.254, 2.459, 23.761], [10.426, 4.39, 19.683], [6.695, 2.458, 23.821], [3.034, 2.665, 20.141], [1.495, 1.532, 15.021], [8.138, 2.458, 22.3], [0.764, 8.074, 19.938], [2.885, 2.46, 22.287], [4.797, 3.434, 12.655], [10.177, 9.69, 19.608], [9.549, 7.705, 21.819], [4.322, 7.448, 17.999], [2.937, 5.924, 17.673], [6.456, 9.45, 17.892], [4.296, 7.706, 21.809], [1.468, 4.645, 18.328], [1.374, 8.897, 11.693], [10.142, 0.541, 14.914], [7.406, 8.798, 15.152], [5.684, 1.605, 14.997], [3.427, 3.308, 12.704], [1.669, 9.293, 14.309], [7.36, 2.74, 18.736], [1.832, 7.822, 18.25], [7.567, 8.163, 13.953], [8.811, 3.879, 15.274], [3.525, 0.274, 15.165], [2.426, 0.832, 18.701], [8.216, 5.633, 15.944], [7.221, 4.267, 12.743], [9.409, 7.144, 12.372], [1.595, 2.842, 16.888], [4.83, 10.059, 16.923], [2.694, 4.265, 13.27], [7.085, 3.0, 17.368], [2.109, 1.876, 19.49], [8.898, 5.151, 18.782]]}, "structure_after_r2SCAN": {"cell_angstrom": [10.5, 10.5, 29.0], "elements": "O O O O Si Si O Si Si Si Si O O Si O O O O Si O O O Si O O O Si Si O Si Si Si Si O O O O Si O O O Si O Si O O O O Si O O O O O O Si Si O Si O O O O O Si O O O O Si O O Hf O O O O O O O O O O O O O O Hf O Hf O Hf O O Hf O O O O O Hf Hf O Hf O O O O O Hf O Hf Hf Hf O Hf O Hf O Hf O O O O O O Hf Hf Hf O Hf O O O Hf Hf Hf O O O O Hf Hf O O O Ce B O B O B O O Ce Ce O O O O Ce O O O B O", "tags": "1110011010111111010010010010010001010111011110111000001101001110101001011121111211222112221122121211212122222221122212121212111222121121211211121111111111111111111111", "positions_angstrom": [[1.432, 3.074, 10.311], [5.944, 4.267, 14.957], [10.341, 4.772, 13.512], [1.158, 9.436, 7.252], [10.282, 9.322, 8.059], [5.743, 4.513, 13.381], [7.799, 0.207, 18.243], [3.871, 9.848, 6.567], [1.798, 1.727, 11.082], [7.702, 5.45, 6.518], [3.821, 0.24, 9.441], [4.339, 6.727, 10.839], [1.088, 5.617, 11.045], [9.079, 8.273, 13.352], [4.177, 10.345, 13.155], [9.249, 5.022, 11.31], [6.388, 6.367, 6.319], [0.484, 0.91, 11.635], [8.786, 3.986, 8.911], [4.925, 8.612, 6.397], [10.276, 4.532, 8.994], [4.45, 1.598, 8.888], [5.206, 7.167, 7.08], [5.757, 8.473, 12.168], [5.641, 7.363, 8.645], [8.546, 9.056, 5.479], [4.728, 7.242, 12.315], [4.771, 2.083, 7.375], [7.656, 3.997, 5.784], [1.158, 4.588, 9.793], [1.164, 9.407, 5.641], [3.706, 4.853, 7.975], [9.131, 0.048, 5.882], [4.885, 4.874, 9.096], [3.899, 6.18, 7.039], [7.824, 3.486, 10.127], [9.299, 10.493, 7.511], [7.722, 4.667, 11.245], [5.308, 6.041, 13.208], [2.87, 2.118, 12.222], [9.624, 7.906, 7.598], [0.134, 9.837, 11.269], [3.437, 7.779, 13.092], [6.989, 0.931, 14.138], [4.865, 10.231, 10.562], [0.422, 7.996, 5.232], [2.406, 0.598, 10.11], [6.765, 5.855, 10.682], [5.466, 6.216, 9.789], [3.931, 3.467, 7.143], [6.352, 2.299, 7.243], [4.395, 0.877, 6.332], [0.125, 0.099, 5.175], [2.744, 9.601, 5.382], [6.615, 0.433, 12.632], [1.898, 8.221, 13.062], [9.46, 7.758, 5.962], [9.454, 9.631, 12.453], [7.792, 2.586, 6.589], [8.871, 6.288, 5.742], [9.855, 8.475, 14.778], [8.362, 1.823, 14.141], [1.149, 6.778, 13.263], [8.246, 1.367, 5.599], [5.348, 10.041, 12.095], [8.867, 2.793, 7.8], [0.354, 4.245, 15.839], [2.251, 5.004, 8.674], [7.91, 5.144, 8.124], [10.398, 5.796, 12.204], [3.472, 9.816, 8.155], [10.321, 9.518, 9.703], [1.615, 5.192, 14.563], [9.926, 7.528, 17.68], [1.395, 9.335, 23.746], [3.693, 1.945, 16.509], [1.968, 6.692, 15.9], [3.484, 5.808, 19.897], [2.381, 9.534, 16.586], [6.637, 5.837, 23.748], [7.025, 7.651, 18.853], [8.651, 2.494, 19.218], [1.709, 7.585, 21.929], [9.453, 9.34, 23.696], [9.449, 5.844, 23.703], [7.528, 10.164, 15.084], [0.736, 2.176, 19.311], [5.49, 0.588, 23.317], [4.24, 4.095, 21.736], [8.082, 5.841, 22.226], [5.133, 9.3, 19.456], [5.136, 7.208, 19.809], [4.24, 0.588, 21.73], [6.965, 4.09, 21.933], [8.261, 6.608, 17.633], [6.964, 0.589, 21.932], [0.463, 5.992, 20.27], [4.196, 5.847, 23.694], [6.266, 2.675, 19.401], [7.221, 8.192, 16.332], [5.494, 4.089, 23.32], [3.323, 9.369, 18.362], [6.964, 7.589, 21.935], [4.865, 4.039, 19.79], [1.713, 0.588, 21.928], [9.492, 0.589, 21.742], [9.451, 2.339, 23.697], [6.638, 9.339, 23.748], [1.71, 4.091, 21.923], [2.828, 9.337, 22.212], [4.196, 9.34, 23.685], [9.674, 0.689, 18.468], [0.807, 8.285, 16.353], [0.247, 0.587, 23.323], [9.491, 4.091, 21.743], [5.489, 7.588, 23.321], [9.901, 2.006, 16.585], [0.248, 4.088, 23.324], [6.131, 5.522, 20.083], [0.245, 7.586, 23.327], [2.457, 9.042, 20.179], [1.394, 5.834, 23.747], [10.335, 10.108, 16.806], [1.394, 2.341, 23.74], [4.575, 4.428, 17.849], [2.955, 4.398, 16.004], [5.283, 3.127, 16.4], [2.83, 5.839, 22.215], [8.08, 9.339, 22.224], [4.197, 2.34, 23.684], [10.385, 4.272, 19.625], [6.638, 2.339, 23.744], [3.013, 2.557, 20.065], [1.532, 1.452, 14.989], [8.082, 2.339, 22.223], [0.704, 7.949, 19.864], [2.829, 2.34, 22.21], [4.801, 3.405, 12.653], [10.148, 9.594, 19.56], [9.492, 7.586, 21.742], [4.328, 7.357, 17.955], [2.922, 5.835, 17.64], [6.446, 9.392, 17.897], [4.239, 7.587, 21.732], [1.45, 4.54, 18.282], [1.373, 8.864, 11.672], [10.182, 0.469, 14.848], [7.434, 8.767, 15.126], [5.76, 1.569, 14.959], [3.431, 3.283, 12.69], [1.645, 9.268, 14.271], [7.401, 2.7, 18.623], [1.83, 7.706, 18.204], [7.574, 8.105, 13.939], [8.819, 3.828, 15.281], [3.548, 0.18, 15.136], [2.426, 0.749, 18.599], [8.224, 5.616, 15.899], [7.216, 4.248, 12.734], [9.423, 7.118, 12.342], [1.626, 2.749, 16.847], [4.848, 9.989, 16.896], [2.7, 4.259, 13.227], [7.174, 2.972, 17.255], [2.096, 1.765, 19.419], [8.883, 5.089, 18.712]]}, "run_times": ["melt and quench of 2 cells with the learned potential PET-MAD, 64 runs (166 atoms): 3,548 to 6,232 s each on 4 vCPUs (AMD EPYC, Intel Xeon).", "r²SCAN relaxation, 127 runs (166 atoms): 503 to 9,206 s each on 16 vCPUs (AMD EPYC, Intel Xeon).", "HSE06 single point, 4 runs (166 atoms): 653 to 1,732 s each on 16 vCPUs (AMD EPYC, Intel Xeon)."]}